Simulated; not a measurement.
{"subject": "Diffusion of one Pb adatom on diamond(111), with one H on each top C atom", "series": ["Adatoms on diamond(111), with one H on each top C atom, in which the adatom changes"], "substrate": "The cell has C₉₆H₃₂ and one adatom, in 10.06 × 10.06 Å at 120°, and is 22.3 Å high. The slab was cut from the bulk crystal, with 3 bilayers and an H-capped back. The lowest bilayer and its H are held. Its lattice constants are r²SCAN+rVV10's. The clean slab was relaxed in each semilocal method, also from one random shake, which found nothing lower by over 0.02 eV.", "method": {"r²SCAN+rVV10": "Plane-wave PAW in the DFT code, with a cutoff of 510 eV (the middle of a smooth one), 2 × 2 k-points centred on Γ, Gaussian smearing of 0.01 eV extrapolated to zero, and a dipole correction. Spin is collinear, with a free moment. Each site and saddle is converged to 0.03 eV/Å on DFT's own forces, and each saddle's DFT curvature along its path is negative or nearly zero, unless a doubt says otherwise. Forces had an SCF tolerance of 1e-6 eV an atom, which is looser than the default. Each energy had the default, and the program's search for lower electronic states.", "rev-vdW-DF2": "Converged in the same way in the same cell, with a cutoff of 510 eV. r²SCAN+rVV10's points didn't give its barriers, so it had a search of its own, from those paths.", "PBEsol": "Converged in the same way in the same cell, with a cutoff of 510 eV. r²SCAN+rVV10's points didn't give its barriers, so it had a search of its own, from those paths.", "HSE06+D3(BJ)": "Single points on r²SCAN+rVV10's structures, at 510 eV, with the search for lower electronic states. D3 has its published weights, under which its coefficients can jump along a path, so the barriers are HSE06's without it. Only each route's highest saddle was repeated.", "search": "The learned potential PET-MAD-S v1.6.0 and then PET-OMAD-S v1.0.0, corrected to this case's 203 r²SCAN+rVV10 points, proposed the structures. From 6 unlike places it found 5 sites and traced 6 paths between sites. Exchange with the surface's atoms isn't covered. Every energy here is DFT's, but which sites a saddle joins, and the stability of each point in other directions, rest on that corrected potential. Two uncorrected potentials also relaxed starts on and between the surface's caps. DFT tried 1 proposal of theirs, which gave no site under the lowest until then. Routes that stop at a minimum beneath the surface weren't sought.", "left_out": "The energies have no zero-point or thermal part, and no spin–orbit coupling. The cell is neutral, and the surface has no defects but those named."}, "known_errors": ["Against 87 measured barriers on flat faces, mostly of metals, r²SCAN+rVV10's median error is 26% (0.08 eV), more often too high than too low, which misses our mark of 20%. Between cases that share an adatom or a substrate and differ by over 0.1 eV, it has the right order in 169 of 186 pairs, with a mean error of 47% of the mean difference. The measurements have errors too, and those of different laboratories sometimes differ severalfold. Only 9 of them aren't on metals (Ge(001), Si(001), TiO2(110), graphene), and there the median error is 31% (0.09 eV), or 26% in PBEsol.", "Against 26 measured adsorption energies of metal atoms, nearly all on metals, r²SCAN+rVV10's median error is 26% (0.53 eV; always guessing the measured median gives 15%), and it binds too strongly in 21. That misses our mark of 10%.", "A harder search from other starts, begun on another potential, was made for 19 random cases of this sort (4 slower ones, on the less symmetric faces above all, had not ended, and may do worse). It changed 1 of 18 barriers by over 0.03 eV (+0.12 eV), and 3 more had a value in only one of the searches. Rearranged structures are only met by chance, and it met one over 0.1 eV below the usual search's lowest in 4 of those cases. In one its lowest site was 0.1 eV (3%) lower.", "Thicker or wider slabs of this sort weren't tried with an adatom."], "meanings": "An adsorption energy is from the clean slab and the free atom, and is negative where the atom binds. A barrier for hopping is the highest saddle on the lowest route that was found from the adatom's lowest site to a copy of it, less that site's energy. A structure counts as rearranged, and not as a site, if an atom of the slab has left its place, or if the adatom lies over 2 Å below where it would touch the slab from above (by covalent radii). Hydrogen isn't counted in that height, and at a site the hydrogens may have turned, and one may have left its atom, by up to 4.2 Å.", "doubts": ["Some of these results are doubtful; see the notes after them."], "energies_eV": {"barrier for hopping, in the easiest direction": {"r²SCAN+rVV10": 0.011, "PBEsol": 0.004, "HSE06": 0.011}, "adsorption energy": {"r²SCAN+rVV10": -0.491, "rev-vdW-DF2": -0.427, "PBEsol": -0.367, "HSE06+D3(BJ)": -0.561}, "adsorption energy in a structure with a surface bond to H opened": {"r²SCAN+rVV10": -0.052, "rev-vdW-DF2": -0.178, "PBEsol": -0.197}}, "not_found": ["The barrier for hopping in the easiest direction isn't given in rev-vdW-DF2, as rev-vdW-DF2's lowest route runs below the site from which it starts, by 0.52 eV on the corrected potential (though DFT converged no well as deep), so the atom may be trapped on the way. That route's top lies 0.00 eV above the site."], "agreement_between_methods": ["The barrier for hopping spans 0.007 eV among these 3 methods.", "The adsorption energy spans 0.194 eV among these 4 methods, or 42% of their mean size.", "The adsorption energy in a structure with a surface bond to H opened spans 0.145 eV among these 3 methods, or 102% of their mean size.", "They agree on the sign of each energy that more than one of them gives."], "rates_per_second": {"about": "At 25, 100, 250 and 400 °C, for crossing one copy of that saddle from the site that its barrier counts from, by transition-state theory with no tunnelling or recrossing. The prefactors haven't been checked against measurements, and an error of 0.1 eV in a barrier changes a rate 49-fold at 25 °C and 5.6-fold at 400 °C.", "hopping, in the easiest direction": {"prefactor": "6.2e12, 7.8e12, 1.1e13, 1.4e13 (assumed to be kT/h, so these rates may be tenfold off or more)", "note": "The barrier is under 3 kT from 25 °C in r²SCAN+rVV10, PBEsol and HSE06. The motion is then no longer by separate hops, and the rate is only a scale.", "r²SCAN+rVV10": "4.0e12, 5.5e12, 8.5e12, 1.2e13", "PBEsol": "5.3e12, 6.9e12, 1.0e13, 1.3e13", "HSE06": "4.0e12, 5.5e12, 8.5e12, 1.2e13", "fastest_over_slowest": "1.3, 1.2, 1.2, 1.1"}}, "routes_in_r²SCAN+rVV10": {"barrier for hopping, in the easiest direction": "Routes of this height span the whole plane. On the corrected potential one of them has 5 moves, of 0.6, 0.5, 0.6, 0.6 and 0.6 Å, and advances by (-1.2, 2.2) Å."}, "sites_and_saddles_in_r²SCAN+rVV10": {"lowest site": {"nearest_neighbours_A": "1 H at 2.34, 3 H at 3.42, 3 H at 3.43, 1 C at 3.46", "height_over_the_clean_slab's_outermost_atom_A": 2.33, "most_displaced_atom_of_the_slab": "C, by 0.03 Å", "adatom's_Bader_charge_e": -0.02, "adatom's_Hirshfeld_moment_muB": 1.76, "cell's_moment_muB": 2.0, "highest_filled_and_lowest_empty_level_at_the_sampled_k_points_from_the_vacuum_eV": {"r²SCAN+rVV10": [-4.02, -3.14]}, "atoms_around_the_adatom_A": "Pb 0.00 0.00 0.00; H 0.01 0.00 -2.34; H -2.51 0.01 -2.33; H -1.25 -2.17 -2.33; H 1.26 -2.17 -2.33; H -1.25 2.18 -2.33; H 2.52 0.00 -2.33; H 1.26 2.18 -2.33; C 0.01 0.00 -3.46; C 0.01 -1.45 -3.92; C -1.25 0.73 -3.92; C 1.27 0.73 -3.92"}, "saddle of the hop": {"energy_over_the_lowest_site_eV": 0.011, "nearest_neighbours_A": "1 H at 2.53, 1 H at 2.82, 1 H at 2.83, 1 H at 3.55, 1 C at 3.57, 1 H at 3.57, 1 C at 3.77, 1 C at 3.78", "height_over_the_clean_slab's_outermost_atom_A": 2.28, "most_displaced_atom_of_the_slab": "H, by 0.02 Å", "adatom's_Bader_charge_e": 0.0, "adatom's_Hirshfeld_moment_muB": 1.74, "cell's_moment_muB": 2.0, "highest_filled_and_lowest_empty_level_at_the_sampled_k_points_from_the_vacuum_eV": {"r²SCAN+rVV10": [-3.98, -3.14], "HSE06+D3(BJ)": [-4.14, -2.85]}, "adatom's_rough_share_of_the_motion_along_the_path": 1.0, "atoms_around_the_adatom_A": "Pb 0.00 0.00 0.00; H -0.96 0.54 -2.28; H 1.57 0.54 -2.28; H 0.31 -1.65 -2.28; H 0.31 2.71 -2.28; C -0.95 0.53 -3.40; H -2.20 -1.64 -2.28; C 1.57 0.53 -3.39; C 0.31 -1.65 -3.39; H 2.82 -1.64 -2.28; C 0.31 1.26 -3.87; C -0.95 -0.92 -3.87; H -2.20 2.71 -2.28; H -3.46 0.53 -2.28"}, "other site 1": {"energy_over_the_lowest_site_eV": 0.005, "nearest_neighbours_A": "1 H at 2.40, 2 H at 3.06, 2 H at 3.47, 1 C at 3.49", "height_over_the_clean_slab's_outermost_atom_A": 2.31, "most_displaced_atom_of_the_slab": "C, by 0.02 Å", "adatom's_Bader_charge_e": -0.01, "adatom's_Hirshfeld_moment_muB": 1.75, "cell's_moment_muB": 2.0, "highest_filled_and_lowest_empty_level_at_the_sampled_k_points_from_the_vacuum_eV": {"r²SCAN+rVV10": [-4.0, -3.15], "HSE06+D3(BJ)": [-4.16, -2.85]}, "atoms_around_the_adatom_A": "Pb 0.00 0.00 0.00; H -0.55 0.32 -2.32; H 0.72 -1.87 -2.32; H 1.98 0.31 -2.32; H -1.79 -1.86 -2.31; H 0.72 2.48 -2.31; C -0.53 0.31 -3.44; H -3.05 0.31 -2.31; H -1.79 2.49 -2.31; C 0.72 -1.87 -3.42; C 1.98 0.31 -3.42; C -0.53 -1.14 -3.91; C 0.73 1.04 -3.91"}, "structure with a surface bond to H opened": {"found": "Apart from the search, by a relaxation that began with the atom inside such a bond. Here one C–H bond has gone from 1.10 to 3.24 Å, with that H 1.86 Å from the adatom. Any other method relaxed this structure.", "nearest_neighbours_A": "1 H at 1.86, 1 C at 2.41", "height_over_the_clean_slab's_outermost_atom_A": 1.33, "most_displaced_atom_of_the_slab": "H, by 2.39 Å, with its neighbours 1 Pb at 1.86 Å", "adatom's_Hirshfeld_moment_muB": 0.0, "atoms_around_the_adatom_A": "Pb 0.00 0.00 0.00; H 1.58 0.92 0.37; C 0.14 0.08 -2.40; H -1.15 -2.12 -1.34; H -2.42 0.08 -1.34; H 1.40 -2.10 -1.33; H -1.13 2.27 -1.33; H 2.67 0.09 -1.34; H 1.41 2.28 -1.34; C 0.13 -1.36 -2.91; C -1.12 0.80 -2.91; C 1.39 0.81 -2.91; C -1.13 -2.10 -2.44; C -2.39 0.08 -2.44; C 1.39 -2.09 -2.44; C -1.13 2.26 -2.44; C 2.65 0.08 -2.44; C 1.39 2.27 -2.44; C -2.39 -1.37 -2.93; C 2.65 -1.37 -2.92; C 0.13 2.99 -2.92"}}, "in_the_other_searches": {"rev-vdW-DF2": {"lowest site": {"nearest_neighbours_A": "1 H at 2.37, 2 H at 3.44, 4 H at 3.45, 1 C at 3.50", "size_of_the_adatom's_moment_muB": 1.75}, "saddle of the easiest hop": {"nearest_neighbours_A": "1 H at 2.36, 2 H at 3.24, 2 H at 3.44, 1 C at 3.49", "size_of_the_adatom's_moment_muB": 1.74}}, "PBEsol": {"lowest site": {"nearest_neighbours_A": "1 H at 2.30, 2 H at 3.39, 2 H at 3.40, 2 H at 3.41, 1 C at 3.44", "size_of_the_adatom's_moment_muB": 1.74}, "saddle of the easiest hop": {"nearest_neighbours_A": "1 H at 2.47, 1 H at 2.76, 1 H at 2.78, 1 H at 3.49, 1 C at 3.51", "size_of_the_adatom's_moment_muB": 1.71}}}, "clean_surface": {"band_edges_on_a_Γ_centred_3x3_mesh_from_the_vacuum_eV": {"r²SCAN+rVV10": [-3.81, -0.71], "HSE06+D3(BJ)": [-4.24, -0.72]}, "the_same_at_the_k_points_of_the_adatom's_runs,_which_can_miss_the_edges": {"r²SCAN+rVV10": [-3.81, -0.7], "HSE06+D3(BJ)": [-4.24, -0.72]}}, "free_atom": {"moment_muB": {"r²SCAN+rVV10": 2.0, "rev-vdW-DF2": 2.0, "PBEsol": 2.0, "HSE06+D3(BJ)": 2.0}, "has_fractional_occupations_in": ["rev-vdW-DF2", "PBEsol"]}, "notes_on_the_results": {"doubts": ["The search's lowest site opens no bond of the surface's caps. A separate start, with the atom inside one of the surface's bonds to H, ended with one C–H bond open, 0.44 eV higher in r²SCAN+rVV10. That is only a local minimum, and other such structures, which can be far lower, weren't sought.", "The search in r²SCAN+rVV10 and PBEsol ended with a site or path that DFT hadn't converged and that might change a barrier."]}, "run_times": ["r²SCAN+rVV10 relaxation of a clean slab (128 atoms): 45 s on 16 vCPUs (AMD EPYC).", "search for sites and paths on the learned potential PET-MAD-S v1.6.0 (129 atoms): 86 s on 8 vCPUs (AMD EPYC).", "r²SCAN+rVV10 single points that steer the search in the DFT code, 6 runs (129 atoms): 46 to 121 s each on 16 vCPUs (AMD EPYC).", "search for sites and paths on the learned potential PET-OMAD-S v1.0.0, corrected to the DFT points so far, 31 runs (129 atoms): 166 to 5,533 s each on 8 vCPUs (AMD EPYC, Intel Xeon).", "r²SCAN+rVV10 points that settle a minimum, and its search for lower states, in the DFT code, 8 runs (129 atoms): 139 to 478 s each on 16 vCPUs (AMD EPYC).", "r²SCAN+rVV10 points that settle a saddle, and its search for lower states, in the DFT code, 9 runs (129 atoms): 185 to 889 s each on 16 vCPUs (AMD EPYC).", "search for sites between the caps, on the learned potential PET-MAD-S v1.6.0 (129 atoms): 90 s on 16 vCPUs (AMD EPYC).", "search for sites between the caps, on the learned potential PET-OMat-S v1.0.0 (129 atoms): 72 s on 16 vCPUs (Intel Xeon).", "r²SCAN+rVV10 single points that steer the search in the DFT code (129 atoms): 16 s on one H100.", "r²SCAN+rVV10 points that settle a minimum, and its search for lower states, in the DFT code, 3 runs (129 atoms): 42 to 206 s each on one H100.", "r²SCAN+rVV10 single point of a clean slab, with the search for lower states, in the DFT code (128 atoms): 45 s on 16 vCPUs (AMD EPYC).", "r²SCAN+rVV10 states of a free atom in the DFT code (1 atoms): 174 s on 8 vCPUs (AMD EPYC).", "r²SCAN+rVV10 single point of a clean slab, for its band edges, in the DFT code (128 atoms): 9 s on one H200.", "rev-vdW-DF2 relaxation of a clean slab, 2 runs (128 atoms): 20 to 63 s each on 16 vCPUs (AMD EPYC).", "rev-vdW-DF2 points that settle a minimum, and its search for lower states, in the DFT code, 19 runs (129 atoms): 26 to 173 s each on one H100.", "PBEsol relaxation of a clean slab, 2 runs (128 atoms): 10 to 36 s each on 16 vCPUs (AMD EPYC).", "PBEsol points that settle a minimum, and its search for lower states, in the DFT code, 7 runs (129 atoms): 25 to 86 s each on one H100.", "rev-vdW-DF2 single point of a clean slab, with the search for lower states, in the DFT code (128 atoms): 54 s on 16 vCPUs (AMD EPYC).", "rev-vdW-DF2 states of a free atom in the DFT code (1 atoms): 73 s on 8 vCPUs (AMD EPYC).", "rev-vdW-DF2 points that settle a minimum, and its search for lower states, in the DFT code, 12 runs (129 atoms): 149 to 820 s each on 16 vCPUs (AMD EPYC, Intel Xeon).", "rev-vdW-DF2 single points that steer the search in the DFT code, 2 runs (129 atoms): 95 to 114 s each on 16 vCPUs (AMD EPYC).", "rev-vdW-DF2 points that settle a saddle, and its search for lower states, in the DFT code, 15 runs (129 atoms): 162 to 1,369 s each on 16 vCPUs (AMD EPYC, Intel Xeon).", "search for sites and paths on the learned potential PET-OMAD-S v1.0.0, corrected to the DFT points so far, 34 runs (129 atoms): 157 to 6,757 s each on 16 vCPUs (AMD EPYC, Intel Xeon).", "rev-vdW-DF2 points that settle a saddle, and its search for lower states, in the DFT code, 15 runs (129 atoms): 27 to 266 s each on one H100.", "PBEsol single point of a clean slab, with the search for lower states, in the DFT code (128 atoms): 37 s on 16 vCPUs (AMD EPYC).", "PBEsol states of a free atom in the DFT code (1 atoms): 90 s on 8 vCPUs (AMD EPYC).", "PBEsol points that settle a minimum, and its search for lower states, in the DFT code, 4 runs (129 atoms): 122 to 348 s each on 16 vCPUs (AMD EPYC).", "PBEsol single points that steer the search in the DFT code, 3 runs (129 atoms): 38 to 88 s each on 16 vCPUs (AMD EPYC).", "PBEsol points that settle a saddle, and its search for lower states, in the DFT code, 4 runs (129 atoms): 166 to 814 s each on 16 vCPUs (AMD EPYC).", "PBEsol points that settle a saddle, and its search for lower states, in the DFT code, 9 runs (129 atoms): 61 to 167 s each on one H100.", "HSE06+D3(BJ) single point of a clean slab, with the search for lower states, in the DFT code (128 atoms): 29 s on one H200.", "HSE06+D3(BJ) states of a free atom in the DFT code (1 atoms): 177 s on 8 vCPUs (AMD EPYC).", "HSE06+D3(BJ) single point of a clean slab, for its band edges, in the DFT code (128 atoms): 12 s on one H200.", "HSE06+D3(BJ) single points, with the search for lower states, in the DFT code (129 atoms): 24 s on one H200.", "r²SCAN+rVV10 points that settle a saddle, and its search for lower states, in the DFT code, 5 runs (129 atoms): 61 to 162 s each on one H100.", "r²SCAN+rVV10 single points for the adatom's vibrations in the DFT code, 2 runs (129 atoms): 20 to 25 s each on one H100.", "rev-vdW-DF2 single points that steer the search in the DFT code, 4 runs (129 atoms): 11 to 19 s each on one H100.", "PBEsol single points that steer the search in the DFT code (129 atoms): 11 s on one H100.", "HSE06+D3(BJ) single points, with the search for lower states, in the DFT code (129 atoms): 56 s on one H100."]}